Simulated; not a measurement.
{"formula": "IrAs2", "space_group": "P2_1/c", "property": "surface energy and band edges", "of": {"face": "(1 0 0)", "termination": "As, with Ir at 0.66 Å beneath it as cut"}, "method": {"name": "r²SCAN on a slab, with HSE06 for the band edges that are marked so", "program": "dft", "known_error": "In our tests on ten faces, ionisation energies were on average 0.4 eV off in HSE06 and 0.8 in r²SCAN, and up to 1.1 and 1.7 too low (MgO), and seven faces' affinities 0.3 and 0.4 eV off on average, and up to 0.9 and 1.2; the surface energy is untested."}, "notes": ["The band edges are the crystal's own, and leave out the face's states in the gap.", "The cut breaks 10.6 Ir–As (2.51 Å) bonds per nm², for the two new faces together.", "The slab is bare and stoichiometric. A learned potential (PET-OMat) chose its cut and starting positions, from which r²SCAN relaxed it, with its middle held. A reconstruction may have been missed.", "The values leave out spin–orbit coupling."], "values": {"surface_energy_J_per_m2": 1.22, "ionisation_energy_eV": 5.31, "electron_affinity_eV": 4.4, "ionisation_energy_hse06_eV": 5.45, "electron_affinity_hse06_eV": 4.14, "gap_at_face_eV": 0.34, "empty_surface_states_below_conduction_bottom_eV": 0.56, "tensile_surface_stress_averaged_over_directions_N_per_m": 0.6, "outer_atoms_move_out_from_slab_middle_A": {"As": -0.14}}, "structure": {"cell": {"a": 6.09, "b": 6.097, "c": 6.189, "beta": 112.89}, "sites": [["Ir", "4e", 0.2275, 0.0004, 0.2085], ["As", "4e", 0.1616, 0.1291, 0.8161], ["As", "4e", 0.3456, 0.6256, 0.1265]], "relaxed_in": "r²SCAN", "starting_structure": "a measured one from the Crystallography Open Database", "slab": {"atoms": 36, "thickness_A": 16.8, "surface_cell": {"a": 6.1, "b": 6.19, "gamma": 90.0}}}, "ground_state": {"method": "r²SCAN", "program": "dft", "energy_above_hull_meV_per_atom": 0, "magnetic_order": "none"}, "notes_on_the_results": {"notes": ["The band edges in HSE06 rest on its gap for the crystal, of 1.31 eV. In our tests on eight semiconductors of Ru or Ir, HSE06's gaps were 0.3 eV wider than measured on average, and r²SCAN's were the nearer in six.", "The remaining notes are on the crystal's structure and ground state.", "At its size, the gap in r²SCAN is typically 20 to 40% too narrow, by our tests, and can be under half the real one."]}, "run_times": {"this_property": ["The learned potential PET-OMat, first guess at the structure, which DFT may not use (12 atoms): 9 s on 4 vCPUs (AMD EPYC).", "The learned potential PET-OMat, screening and relaxations of candidate slabs, 3 runs (at most 128 atoms): from 33 s (1 face) to 5.2 min (14 faces) on 16 vCPUs, summing to 6.5 min.", "r²SCAN relaxation in a fixed cell, 2 runs (24 atoms, 16 k-points, cell with vacuum, 6 steps): 48 to 65 s each on 4 vCPUs.", "r²SCAN relaxation in a fixed cell (24 atoms, 36 k-points, cell with vacuum, 4 steps): 2.7 min on 16 vCPUs (Intel Xeon).", "r²SCAN single point, 4 runs: from 11 s (12 atoms, 150 k-points) to 64 s (12 atoms, 972 k-points) on 4 vCPUs (Intel Xeon), summing to 2.3 min.", "r²SCAN single point (24 atoms, 81 k-points, cell with vacuum): 4 s on one H100 GPU.", "r²SCAN relaxation in a fixed cell, 3 runs (36 atoms, cell with vacuum): from 24 s (16 k-points, 6 steps) to 93 s (36 k-points, 4 steps) on 16 vCPUs, summing to 3.0 min.", "r²SCAN relaxation in a fixed cell (24 atoms, 16 k-points, cell with vacuum, 6 steps): 6.3 min on 4 vCPUs (AMD EPYC 7571).", "r²SCAN single point, 5 runs (cell with vacuum): from 13 s (24 atoms, 16 k-points) to 3.3 min (36 atoms, 81 k-points) on 16 vCPUs (Intel Xeon), summing to 5.0 min.", "r²SCAN single point, 2 runs (24 atoms, 9 k-points, cell with vacuum): 12 to 15 s each on 4 vCPUs (AMD EPYC).", "r²SCAN single point with band energies, 2 runs (36 atoms, 25 k-points, cell with vacuum): 22 s (bands at 16 k-points) and 73 s (bands at 20 k-points) on 16 vCPUs.", "r²SCAN single point with band energies, 2 runs (12 atoms, bands at 1 k-point): 8 s (72 k-points) and 9 s (96 k-points) on 4 vCPUs (AMD EPYC).", "HSE06 single point with band energies (12 atoms, 72 k-points, bands at 5 k-points): 48 s on 16 vCPUs (AMD EPYC).", "HSE06 single point, 3 runs (24 atoms, cell with vacuum): from 75 s (9 k-points) to 2.3 min (16 k-points) on 16 vCPUs (Intel Xeon), summing to 4.9 min.", "Together these used 7.3 vCPU-hours and 4 s of an H100.", "These runs were for 3 cuts of its faces together."]}}